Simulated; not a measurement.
{"material": "amorphous SiO₂/largely crystalline HfO₂ with an oxide layer of 75% Lu and 25% Sr", "family": "dipole layers between amorphous silica and largely crystalline hafnia", "design": {"dopant": "Lu", "codopant": "Sr", "share": 25}, "added_cations_1e14_per_cm2": {"Lu": 5.44, "Sr": 1.81}, "method": "Learned potentials made this structure. NEP89 quenched the two films, and PET-MAD relaxed them, and then, with every mass set to 25 u, melted the middle of the stack at 5000 K, held it at 3200 K for 4.5 ps, cooled it to 1400 K in 9 ps and then to 100 K, and relaxed it. r²SCAN at 500 eV (PAW, Γ point, dipole correction) then relaxed it for up to 12 steps, towards 0.12 eV/Å. Atoms tagged 0 stayed where the potentials put them, and those tagged 2 moved as one body. The undoped stacks' and crystalline oxides' values were calculated beforehand in the DFT code, with the same PAW files. A threshold shift is the vacuum step of a blank, which is the same stack with a layer of HfO₂, less this stack's.", "check_against_measurements": "This method missed its check: for six elements, differences between mean shifts were 0.32 V off, where 0.25 was allowed and predicting no change gives 0.44. That supports a large change's direction, and not its size. The other quantities are unchecked. No measured shift was compared for Lu. Measured with Sr alone, in other stacks: the most negative of five caps of unknown dose (Kirsch et al., Applied Physics Letters, 2008), whose shifts were 0.25 to 0.6 V in size (Sivasubramani et al., VLSI Symposium 2007).", "limits": "There is no silicon channel, gate metal or fixed charge, and the layer was put at the interface by hand. The potentials have no explicit long-range electrostatics. PET-MAD's energies favour large dipoles more than r²SCAN's do, so it probably exaggerates differences between layers. The slab's free faces can set its gap. The melt's height is fixed by an assumed volume for each oxide, which the added thickness mostly repeats.", "note": "This is one small glass. Its step scatters from glass to glass by 0.6 to 1.2 V, depending on the layer, so only the mean of many is a prediction. A state's shares are as the DFT code divides it among the atoms, and another division would give other shares.", "zero_of_the_shifts": "The blank only adds HfO₂ to HfO₂, which should shift nothing, yet its vacuum step lies 0.26 ± 0.05 V from that of the stack with no layer, for an unknown cause. So the zero of these shifts is unsure by about that much, and those from the blank were mostly more negative than the measured ones.", "threshold_shift_of_all_cells_V": {"mean": -0.418, "standard_error": 0.079, "cells": 126, "mean_from_the_stack_with_no_layer": -0.154}, "r2SCAN": {"vacuum_step_hafnia_less_silica_eV": -1.487, "slab_gap_eV": 3.942, "highest_filled_state_shares": {"Si": 0.02, "O": 0.94, "Hf": 0.0, "Lu": 0.03, "Sr": 0.0}, "lowest_empty_state_shares": {"Si": 0.0, "O": 0.4, "Hf": 0.6, "Lu": 0.0, "Sr": 0.0}, "threshold_shift_V": 0.246, "largest_force_left_eV_per_angstrom": 0.13, "dopants": {"Lu": {"effective_coordination_number": 4.57, "oxygen_bond_angstrom": 2.162, "share_of_its_oxygens_on_Si": 0.61, "share_of_its_oxygens_on_Hf": 0.3}, "Sr": {"effective_coordination_number": 5.44, "oxygen_bond_angstrom": 2.524, "share_of_its_oxygens_on_Si": 0.54, "share_of_its_oxygens_on_Hf": 0.46}}, "Si_O_Si_bridges": 41, "oxygens_on_one_Si": 14, "O_O_bonds": 0}, "structure_from_the_learned_potentials": {"cell_angstrom": [10.5, 10.5, 29.0], "elements": "Si Si O O O O Si Si O Si Si Si O O Si O O O O O Si Si Si O Si Si O O Si Si O Si O O O O O Si Si O O O O O O O O O O O Si O Si O O O Si O O O Si O O O O O O O O Si Si O O O O O Hf Hf Hf O O O Hf O O O O O Hf O Hf O Hf O O O O Hf O O Hf O Hf Hf Hf O O Hf Hf O Hf O O O O O Hf O O O O O Hf Hf Hf O Hf O Hf O O O O O O Hf O O O O O Hf O Hf Lu O O O Lu Lu Lu Lu O Sr O O O O O Lu O Sr O", "tags": "1110111010001000001010101001111100010000111001100100101001011110011001011121111112121222212121211222122211121122221211122121211222111122222211211111111111111111111", "positions_angstrom": [[0.486, 0.783, 14.048], [8.14, 0.982, 9.165], [1.792, 5.687, 9.503], [2.651, 1.291, 7.194], [4.372, 0.973, 12.582], [9.126, 0.223, 10.289], [3.096, 10.464, 12.588], [8.625, 1.405, 6.084], [9.464, 8.59, 12.115], [2.862, 2.906, 7.124], [1.826, 6.92, 8.477], [10.411, 3.842, 6.035], [3.674, 2.496, 15.326], [6.499, 3.457, 7.358], [7.624, 4.631, 7.402], [4.256, 3.054, 6.203], [7.015, 5.874, 6.578], [8.949, 10.359, 5.662], [3.31, 9.622, 13.928], [7.37, 8.236, 5.536], [1.588, 5.992, 13.941], [3.783, 0.12, 7.231], [2.597, 4.336, 9.927], [3.461, 9.398, 6.2], [8.391, 9.459, 11.223], [7.291, 8.768, 8.742], [8.755, 1.414, 7.728], [8.192, 6.334, 12.415], [9.395, 7.23, 13.026], [8.062, 3.745, 10.119], [7.24, 10.21, 12.018], [4.089, 5.33, 12.263], [2.096, 7.242, 5.331], [6.136, 8.044, 7.852], [7.091, 1.838, 5.598], [1.967, 4.487, 14.531], [9.135, 4.276, 6.947], [0.604, 6.722, 5.818], [6.324, 7.329, 6.389], [3.176, 3.6, 8.583], [4.099, 3.906, 13.066], [1.506, 6.967, 15.233], [9.546, 3.298, 10.395], [7.843, 4.937, 8.966], [9.776, 2.42, 5.453], [7.746, 8.302, 10.216], [1.677, 8.351, 9.258], [1.421, 3.504, 6.618], [3.222, 7.095, 7.654], [0.255, 6.297, 13.053], [3.409, 7.758, 6.176], [8.639, 8.682, 7.783], [7.007, 5.27, 12.593], [4.869, 7.239, 5.667], [5.554, 6.021, 12.475], [10.0, 7.893, 5.553], [8.78, 8.806, 6.135], [3.001, 9.576, 11.242], [7.026, 10.352, 8.99], [7.135, 4.093, 11.457], [3.53, 3.906, 14.598], [2.957, 6.292, 13.02], [1.814, 3.351, 10.878], [5.224, 0.85, 7.007], [3.758, 9.966, 8.692], [9.027, 7.618, 14.57], [3.891, 5.001, 10.719], [0.204, 5.249, 5.198], [0.657, 6.54, 7.436], [2.425, 9.759, 9.706], [5.748, 2.313, 6.486], [1.418, 0.489, 9.786], [0.795, 4.832, 17.959], [6.314, 2.597, 20.126], [7.991, 2.584, 23.797], [0.642, 2.622, 20.014], [7.64, 6.097, 18.509], [4.684, 4.229, 19.554], [4.987, 7.828, 19.586], [9.102, 6.231, 19.912], [5.748, 9.081, 15.187], [2.742, 6.088, 23.79], [10.261, 7.87, 19.6], [10.433, 2.586, 23.74], [1.053, 0.485, 18.036], [7.993, 6.082, 23.792], [2.735, 9.587, 23.794], [10.387, 7.839, 21.783], [9.138, 7.836, 23.369], [1.086, 7.942, 17.953], [6.551, 9.583, 22.269], [9.123, 9.528, 19.814], [9.139, 0.833, 23.372], [1.13, 6.175, 20.119], [7.664, 4.33, 21.98], [6.327, 6.16, 20.035], [8.932, 7.752, 17.842], [3.885, 0.835, 23.37], [5.137, 0.834, 21.785], [7.666, 0.831, 21.983], [6.375, 4.384, 15.836], [5.138, 7.833, 21.783], [3.885, 7.836, 23.367], [3.888, 4.336, 23.371], [10.463, 0.711, 19.66], [6.356, 9.58, 20.141], [6.575, 1.425, 14.239], [1.302, 6.088, 22.263], [7.671, 9.746, 18.461], [3.803, 6.104, 19.934], [6.551, 6.082, 22.268], [7.665, 7.835, 21.982], [5.137, 4.334, 21.786], [10.389, 0.835, 21.784], [1.143, 9.5, 20.142], [10.434, 6.088, 23.737], [2.376, 6.1, 18.44], [9.662, 1.128, 13.131], [3.784, 2.391, 19.526], [2.415, 7.839, 21.975], [2.416, 0.838, 21.978], [3.434, 10.343, 16.739], [6.55, 2.581, 22.27], [7.376, 2.583, 18.349], [1.299, 9.588, 22.264], [6.225, 0.794, 18.125], [4.975, 0.854, 19.732], [10.429, 9.588, 23.739], [1.302, 2.587, 22.266], [2.74, 2.587, 23.795], [3.403, 4.493, 18.015], [8.777, 1.208, 18.663], [7.54, 2.78, 16.349], [6.454, 8.002, 18.1], [5.176, 9.583, 23.737], [9.138, 4.332, 23.367], [5.182, 2.583, 23.743], [5.184, 6.087, 23.743], [7.987, 9.584, 23.802], [2.416, 4.337, 21.98], [3.853, 9.658, 19.647], [10.334, 4.5, 19.632], [10.388, 4.333, 21.781], [2.474, 9.532, 18.185], [7.342, 8.106, 15.849], [6.086, 4.296, 18.033], [7.271, 5.996, 16.431], [1.694, 0.884, 12.871], [10.498, 8.315, 16.011], [4.682, 0.45, 14.994], [0.437, 1.803, 11.083], [6.326, 1.531, 12.203], [7.318, 2.232, 9.864], [1.854, 2.602, 17.056], [4.5, 5.008, 15.371], [7.092, 4.512, 14.005], [8.317, 9.943, 16.463], [8.601, 4.16, 18.673], [0.264, 1.824, 15.283], [8.484, 1.224, 15.127], [0.442, 9.822, 14.737], [3.87, 7.705, 15.224], [3.642, 7.68, 17.92]]}, "structure_after_r2SCAN": {"cell_angstrom": [10.5, 10.5, 29.0], "elements": "Si Si O O O O Si Si O Si Si Si O O Si O O O O O Si Si Si O Si Si O O Si Si O Si O O O O O Si Si O O O O O O O O O O O Si O Si O O O Si O O O Si O O O O O O O O Si Si O O O O O Hf Hf Hf O O O Hf O O O O O Hf O Hf O Hf O O O O Hf O O Hf O Hf Hf Hf O O Hf Hf O Hf O O O O O Hf O O O O O Hf Hf Hf O Hf O Hf O O O O O O Hf O O O O O Hf O Hf Lu O O O Lu Lu Lu Lu O Sr O O O O O Lu O Sr O", "tags": "1110111010001000001010101001111100010000111001100100101001011110011001011121111112121222212121211222122211121122221211122121211222111122222211211111111111111111111", "positions_angstrom": [[0.862, 1.04, 13.964], [8.183, 0.949, 9.14], [1.836, 5.705, 9.518], [2.651, 1.291, 7.194], [4.696, 1.06, 12.334], [9.242, 0.217, 10.162], [3.399, 10.632, 12.562], [8.625, 1.405, 6.084], [9.833, 8.674, 11.833], [2.862, 2.906, 7.124], [1.826, 6.92, 8.477], [10.411, 3.842, 6.035], [4.071, 2.716, 15.02], [6.499, 3.457, 7.358], [7.624, 4.631, 7.402], [4.256, 3.054, 6.203], [7.015, 5.874, 6.578], [8.949, 10.359, 5.662], [3.669, 9.964, 14.015], [7.37, 8.236, 5.536], [2.088, 6.134, 13.566], [3.783, 0.12, 7.231], [2.747, 4.422, 9.903], [3.461, 9.398, 6.2], [8.597, 9.478, 11.129], [7.291, 8.768, 8.742], [8.755, 1.414, 7.728], [8.677, 6.39, 12.105], [9.836, 7.324, 12.745], [8.249, 3.731, 10.024], [7.572, 10.243, 12.078], [4.549, 5.45, 11.884], [2.096, 7.242, 5.331], [6.136, 8.044, 7.852], [7.091, 1.838, 5.598], [2.412, 4.621, 14.124], [9.135, 4.276, 6.947], [0.604, 6.722, 5.818], [6.324, 7.329, 6.389], [3.176, 3.6, 8.583], [4.609, 4.036, 12.708], [2.161, 7.125, 14.845], [9.751, 3.293, 10.145], [7.843, 4.937, 8.966], [9.776, 2.42, 5.453], [7.795, 8.333, 10.214], [1.73, 8.339, 9.314], [1.421, 3.504, 6.618], [3.222, 7.095, 7.654], [0.728, 6.451, 12.747], [3.409, 7.758, 6.176], [8.639, 8.682, 7.783], [7.433, 5.425, 12.379], [4.869, 7.239, 5.667], [5.997, 6.182, 12.095], [10.0, 7.893, 5.553], [8.78, 8.806, 6.135], [3.151, 9.592, 11.315], [7.026, 10.352, 8.99], [7.49, 4.088, 11.442], [3.977, 4.074, 14.211], [3.427, 6.427, 12.615], [2.072, 3.509, 11.001], [5.224, 0.85, 7.007], [3.758, 9.966, 8.692], [9.523, 7.751, 14.282], [4.182, 5.115, 10.381], [0.204, 5.249, 5.198], [0.657, 6.54, 7.436], [2.508, 9.731, 9.775], [5.748, 2.313, 6.486], [1.544, 0.492, 9.846], [1.403, 5.398, 17.594], [6.834, 3.143, 19.785], [8.562, 3.137, 23.423], [1.211, 3.168, 19.618], [8.21, 6.608, 18.157], [5.247, 4.753, 19.278], [5.595, 8.373, 19.259], [9.664, 6.764, 19.59], [6.148, 9.362, 15.053], [3.312, 6.642, 23.417], [10.826, 8.355, 19.204], [11.004, 3.14, 23.366], [1.659, 0.989, 17.706], [8.564, 6.636, 23.418], [3.306, 10.141, 23.42], [10.958, 8.393, 21.409], [9.709, 8.389, 22.996], [1.712, 8.428, 17.604], [7.122, 10.137, 21.896], [9.716, 10.02, 19.351], [9.71, 1.386, 22.998], [1.72, 6.713, 19.75], [8.235, 4.884, 21.606], [6.909, 6.705, 19.701], [9.618, 8.019, 17.351], [4.456, 1.388, 22.996], [5.708, 1.387, 21.411], [8.237, 1.385, 21.61], [6.745, 4.846, 15.649], [5.709, 8.386, 21.409], [4.456, 8.39, 22.993], [4.458, 4.889, 22.998], [11.04, 1.244, 19.284], [6.872, 10.181, 19.769], [6.898, 1.724, 14.116], [1.872, 6.642, 21.89], [8.172, 10.389, 18.141], [4.38, 6.656, 19.599], [7.122, 6.636, 21.895], [8.236, 8.388, 21.608], [5.708, 4.888, 21.413], [10.96, 1.388, 21.41], [1.719, 10.014, 19.765], [11.005, 6.641, 23.363], [3.013, 6.642, 18.088], [10.047, 1.38, 13.001], [4.295, 2.977, 19.304], [2.986, 8.393, 21.602], [2.987, 1.392, 21.604], [4.365, 11.29, 17.206], [7.121, 3.134, 21.896], [7.962, 3.16, 18.094], [1.87, 10.142, 21.891], [6.833, 1.419, 17.791], [5.395, 1.353, 19.241], [11.0, 10.142, 23.365], [1.873, 3.141, 21.893], [3.311, 3.141, 23.422], [4.029, 5.031, 17.66], [9.365, 1.782, 18.352], [7.998, 3.322, 16.089], [7.143, 8.556, 17.831], [5.747, 10.137, 23.363], [9.709, 4.886, 22.993], [5.753, 3.137, 23.37], [5.755, 6.641, 23.369], [8.558, 10.138, 23.428], [2.987, 4.89, 21.606], [4.352, 10.089, 19.56], [10.932, 5.053, 19.259], [10.959, 4.887, 21.408], [3.053, 10.039, 18.03], [7.917, 8.589, 15.56], [6.668, 4.836, 17.792], [7.561, 6.537, 16.118], [2.054, 1.104, 12.796], [11.13, 8.359, 15.677], [5.163, 0.744, 15.054], [0.666, 1.938, 11.04], [6.626, 1.614, 12.075], [7.442, 2.238, 9.86], [2.394, 3.131, 16.812], [4.88, 5.235, 14.97], [7.52, 4.87, 13.859], [8.691, 10.488, 16.177], [9.229, 4.718, 18.274], [0.665, 2.147, 15.126], [8.873, 1.732, 14.926], [0.839, 10.078, 14.637], [4.54, 7.805, 14.532], [4.259, 8.282, 17.594]]}, "run_times": ["melt and quench of 2 cells with the learned potential PET-MAD, 64 runs (163 atoms): 2,035 to 5,457 s each on 4 vCPUs (AMD EPYC, Intel Xeon).", "r²SCAN relaxation, 127 runs (163 atoms): 138 to 1,285 s each on 16 vCPUs (AMD EPYC, Intel Xeon).", "HSE06 single point, 4 runs (163 atoms): 678 to 1,212 s each on 16 vCPUs (Intel Xeon)."]}